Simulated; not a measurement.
{"fragment": "PO", "formula": "PO", "face": "Al₃Ti(110)", "about": "Part of a survey of atoms and small clusters of C, B, Si and P, some with N or O, which a precursor or co-reactant might leave in the thermal atomic layer deposition of Al3Ti on itself. The slab was cut from the crystal at rev-vdW-DF2's lattice (a = 3.833, c = 8.610 Å), and is 8.1 Å thick, with its lowest 57% of atoms held and Al outermost. In rev-vdW-DF2 it had the lowest surface energy of 23 endings of 9 low-index faces that aren't polar, each in its smallest cell, at chemical potentials midway between those of the film's equilibria with its two neighbouring solids. In rev-vdW-DF2's tests of this slab with Cl, CO and an adatom, a finer k-mesh than the energies' moved an energy of adsorption by up to 0.03 eV (1.9%), a wider cell (where the site was the same) by 0.007 eV (0.5%), and more held layers by 0.07 eV (4.5%), where the percentages are of those energies' mean size.", "method": "Plane-wave PAW DFT. rev-vdW-DF2 made the structures and vibrations, from starts that learned potentials proposed, and r²SCAN+rVV10, optB88-vdW and RPBE are single points on those structures. optB88-vdW is close kin to rev-vdW-DF2, so their agreement shows little, and RPBE has no dispersion, so it binds large fragments too weakly. A star marks what is adsorbed. Each fragment is alone in its cell on a clean face, where a film that grows is crowded and rough. Energies are electronic, with no zero-point energy unless they say so. The slab is Al66Ti18, with its lowest 48 atoms held, in a cell of 1.40 nm² by 22.5 Å, with a dipole correction. Its k-mesh is 2×2 shifted for structures and 3×3 shifted for energies, which are extrapolated from a Gaussian smearing of 0.2 eV. Each energy had a search for lower electronic states. rev-vdW-DF2's also tested for a magnet, and the other methods have spin only where it found one. Free molecules and solids were relaxed in rev-vdW-DF2 too, in cells and meshes of their own, and each method has one cutoff for them and the slab. Atoms count as bonded within 1.22 times the sum of their covalent radii plus 0.1 Å, and hollows of different stacking aren't told apart. Wavenumbers are with the slab held still, so by the reduced mass the stretch of a bond to one of its atoms is too low, by up to about half where that atom is much the lighter.", "search": "The learned potential PET-MAD relaxed 40 starts, which were made by docking it at random sites. It then tried 16 changes to the lowest. Another learned potential relaxed 48 more starts. DFT relaxed 4 of the proposed structures.", "known_errors": ["Against 9 binding energies of H, O and small molecules on Ru, Rh and Ir, derived from measurements, the mean absolute error was 0.33 eV (29% of the mean size) in rev-vdW-DF2, 0.49 (43%) in r²SCAN+rVV10, 0.33 (29%) in optB88-vdW and 0.29 (25%) in RPBE. In rev-vdW-DF2, all of them were too strong. RPBE's error is mostly that of NH₃ and two alkanes, which it binds too weakly or not at all. In rev-vdW-DF2, 7 differences between them of over 0.2 eV (0.61 on average) were 25% off, and 100% had the right sign. So rev-vdW-DF2 missed our pass mark (0.2 eV and 25%, with differences under 50% off and 85% right in sign). Trends between faces are barely tested. No measured case had a halogen, a precursor or a large ligand, or was on Mo or a compound.", "No measured case had B, Si, P, a bare cluster or a C–C scission, and the error in an energy of formation grows with each atom.", "A random 75 early fragments were searched again, about three times as hard and from another seed. In rev-vdW-DF2 that found a state over 0.1 eV lower (3% of a mean formation energy) in 6 of them, by at most 0.8 eV. The larger ones among them had had about 50 to 65 starts on PET-MAD, where later ones have 112."], "first_starts_that_became_something_else_on_PET-MAD": {"O* + P*": 20}, "formation_energy_eV": {"reaction": "H2O(g) + PH3(g) → PO* + 2.5 H2(g)", "rev-vdW-DF2": -1.19, "r²SCAN+rVV10": -1.0, "optB88-vdW": -1.27, "RPBE": -0.36, "range": "0.91 eV, 95% of their mean size (0.27 eV without RPBE)", "signs": "agree"}, "in_rev-vdW-DF2": {"bonded": "O to 1 Al and 1 Ti; P to 3 Al and 1 Ti", "bonds_to_the_slab_Å": {"O1–Al(s)": [1.87], "O1–Ti(s)": [2.21], "P2–Al(s)": [2.42, 2.6, 2.82], "P2–Ti(s)": [2.55]}, "own_bonds_Å": {"O1–P2": 1.72}, "bader_charge_e": -2.0, "bader_charges_e": {"O1": -1.52, "P2": -0.48}, "work_function_eV": {"clean": 4.3, "with_it": 4.3}, "d_band_centre_of_the_bonded_atoms_when_clean_eV": 1.23, "largest_move_of_a_slab_atom_Å": 0.4, "wavenumbers_cm-1": "125 207 250 259 373 609", "poses_and_their_eV_above_it_on_the_structures_mesh": [["O to 1 Al and 1 Ti; P to 3 Al and 1 Ti", 0.0], ["O to 1 Al; P to 2 Al and 1 Ti", 0.09], ["O to 1 Al; P to 3 Al and 1 Ti", 0.12]], "structure_Å": "O1 0.00 0.00 0.78; P2 1.67 -0.32 1.03; Ti(s) 0.58 -0.59 -1.26; Al(s) -0.68 1.60 0.09; Al(s) 3.35 -0.54 -1.24; Al(s) 2.19 1.88 0.15; Al(s) 1.93 -2.73 0.09"}, "run_times": ["a search for a fragment's poses with the learned potential PET-MAD (86 atoms): 149 s on 16 vCPUs (Intel Xeon).", "relaxations with a learned potential, and not DFT (86 atoms): 4 s on one shared H100.", "rev-vdW-DF2 relaxation of a slab, 5 runs (84 to 86 atoms): 22 to 100 s each on 16 vCPUs (AMD EPYC, Intel Xeon).", "rev-vdW-DF2 single point on a slab, with a search for lower electronic states, 4 runs (84 to 86 atoms): 23 to 386 s each on 16 vCPUs (AMD EPYC, Intel Xeon).", "r²SCAN+rVV10 single point on a slab, with a search for lower electronic states, 2 runs (84 to 86 atoms): 87 to 110 s each on 16 vCPUs (AMD EPYC).", "optB88-vdW single point on a slab, with a search for lower electronic states, 2 runs (84 to 86 atoms): 27 to 43 s each on 16 vCPUs (AMD EPYC).", "RPBE single point on a slab, with a search for lower electronic states, 2 runs (84 to 86 atoms): 31 to 32 s each on 16 vCPUs (AMD EPYC).", "rev-vdW-DF2 force constants of an adsorbate by finite differences in the DFT code (86 atoms): 166 s on 16 vCPUs (Intel Xeon)."]}